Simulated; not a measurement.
{"material": "amorphous SiO₂/largely crystalline HfO₂ with an oxide layer of 50% Cs and 50% Te", "family": "dipole layers between amorphous silica and largely crystalline hafnia", "design": {"dopant": "Te", "codopant": "Cs", "share": 50}, "added_cations_1e14_per_cm2": {"Cs": 3.63, "Te": 3.63}, "method": "Learned potentials made this structure. NEP89 quenched the two films, and PET-MAD relaxed them, and then, with every mass set to 25 u, melted the middle of the stack at 5000 K, held it at 3200 K for 4.5 ps, cooled it to 1400 K in 9 ps and then to 100 K, and relaxed it. r²SCAN at 500 eV (PAW, Γ point, dipole correction) then relaxed it for up to 12 steps, towards 0.12 eV/Å. Atoms tagged 0 stayed where the potentials put them, and those tagged 2 moved as one body. The undoped stacks' and crystalline oxides' values were calculated beforehand in the DFT code, with the same PAW files. A threshold shift is the vacuum step of a blank, which is the same stack with a layer of HfO₂, less this stack's.", "check_against_measurements": "This method missed its check: for six elements, differences between mean shifts were 0.32 V off, where 0.25 was allowed and predicting no change gives 0.44. That supports a large change's direction, and not its size. The other quantities are unchecked. No measured shift was compared for Cs. No measured shift was compared for Te.", "limits": "There is no silicon channel, gate metal or fixed charge, and the layer was put at the interface by hand. The potentials have no explicit long-range electrostatics. PET-MAD's energies favour large dipoles more than r²SCAN's do, so it probably exaggerates differences between layers. The slab's free faces can set its gap. The melt's height is fixed by an assumed volume for each oxide, which the added thickness mostly repeats.", "note": "This is one small glass. Its step scatters from glass to glass by 0.6 to 1.2 V, depending on the layer, so only the mean of many is a prediction. A state's shares are as the DFT code divides it among the atoms, and another division would give other shares.", "zero_of_the_shifts": "The blank only adds HfO₂ to HfO₂, which should shift nothing, yet its vacuum step lies 0.26 ± 0.05 V from that of the stack with no layer, for an unknown cause. So the zero of these shifts is unsure by about that much, and those from the blank were mostly more negative than the measured ones.", "threshold_shift_of_all_cells_V": {"mean": -1.445, "standard_error": 0.093, "cells": 127, "mean_from_the_stack_with_no_layer": -1.183}, "r2SCAN": {"vacuum_step_hafnia_less_silica_eV": -0.564, "slab_gap_eV": 3.315, "highest_filled_state_shares": {"O": 0.92, "Si": 0.05, "Hf": 0.0, "Te": 0.01, "Cs": 0.02}, "lowest_empty_state_shares": {"O": 0.45, "Si": 0.01, "Hf": 0.05, "Te": 0.47, "Cs": 0.02}, "threshold_shift_V": -1.138, "largest_force_left_eV_per_angstrom": 0.071, "dopants": {"Cs": {"effective_coordination_number": 5.51, "oxygen_bond_angstrom": 3.094, "share_of_its_oxygens_on_Si": 0.57, "share_of_its_oxygens_on_Hf": 0.29}, "Te": {"effective_coordination_number": 2.93, "oxygen_bond_angstrom": 1.881, "share_of_its_oxygens_on_Si": 0.17, "share_of_its_oxygens_on_Hf": 0.58}}, "Si_O_Si_bridges": 47, "oxygens_on_one_Si": 3, "O_O_bonds": 0}, "structure_from_the_learned_potentials": {"cell_angstrom": [10.5, 10.5, 30.0], "elements": "O O O O O Si Si Si Si O Si Si O O O O O O O O Si Si O O Si Si O O O O Si O O Si Si O O Si O O Si Si Si Si O Si O O O O O O Si Si O O O Si O O O O O Si O O O O O Si O O Hf O Hf Hf Hf Hf O O O O O O O O O O O Hf O O O O O O O O O O O O O O Hf Hf Hf O O O O O Hf Hf Hf O O O O O Hf Hf Hf Hf Hf Hf O Hf O Hf Hf O O O O O Hf Hf O O Hf O O O O Te O Te O O Cs O O Cs Cs O Te O O Te O Cs", "tags": "011010011110010011100101011000111100001111111011100001110000000000111001221111211121211221222121121212211212212121211212122122221122111121222112111111111111111111", "positions_angstrom": [[1.5, 6.109, 8.491], [10.46, 1.674, 11.688], [9.68, 9.511, 11.702], [9.453, 1.032, 5.164], [9.001, 6.971, 12.137], [4.208, 8.184, 6.17], [9.647, 2.476, 5.959], [8.207, 5.578, 11.932], [10.216, 7.913, 11.545], [4.194, 9.372, 10.758], [8.226, 4.391, 9.299], [3.072, 6.487, 8.358], [7.533, 4.379, 7.861], [9.261, 4.274, 12.086], [8.498, 3.562, 5.546], [2.8, 2.696, 7.484], [2.321, 1.703, 9.828], [1.293, 3.75, 11.364], [5.868, 7.202, 11.428], [9.347, 2.106, 7.522], [7.524, 4.675, 6.274], [10.495, 3.228, 12.223], [7.769, 8.031, 7.603], [3.86, 3.885, 10.425], [6.704, 9.218, 7.633], [10.468, 6.471, 8.752], [7.003, 5.613, 12.998], [3.265, 4.152, 5.399], [8.193, 6.123, 5.89], [9.105, 8.671, 5.363], [2.605, 2.917, 10.881], [6.121, 3.052, 11.843], [9.273, 0.488, 9.64], [7.025, 2.029, 10.986], [9.963, 10.041, 5.676], [0.976, 9.902, 5.156], [5.645, 8.907, 6.448], [2.952, 1.328, 8.348], [6.013, 0.862, 10.525], [3.46, 2.48, 12.268], [5.441, 6.386, 12.876], [4.334, 7.716, 11.055], [9.408, 0.52, 11.239], [4.625, 3.637, 11.888], [7.62, 5.375, 10.423], [2.338, 2.895, 5.927], [8.042, 1.141, 11.89], [3.649, 6.874, 9.85], [4.585, 4.928, 12.826], [3.351, 7.867, 7.523], [0.69, 3.065, 5.795], [9.98, 10.101, 7.298], [4.397, 5.188, 6.038], [5.108, 10.294, 9.751], [5.955, 9.128, 9.049], [5.488, 6.935, 14.472], [5.934, 4.643, 5.834], [2.359, 10.478, 5.772], [3.961, 5.355, 7.606], [3.424, 9.337, 5.35], [2.252, 0.192, 7.404], [2.692, 1.472, 5.177], [4.458, 0.77, 8.612], [8.807, 7.499, 6.496], [10.143, 7.243, 7.36], [4.354, 6.725, 5.423], [10.252, 7.523, 9.949], [9.72, 5.022, 9.011], [7.896, 2.87, 9.89], [9.003, 0.622, 8.08], [7.481, 0.161, 7.65], [3.888, 7.352, 12.583], [3.966, 5.012, 24.415], [5.116, 3.261, 24.84], [8.131, 8.544, 20.675], [5.524, 3.358, 19.489], [0.42, 6.589, 19.362], [0.379, 10.382, 19.444], [10.366, 3.271, 24.844], [1.581, 10.356, 21.154], [4.346, 4.962, 19.129], [9.356, 3.271, 21.08], [2.674, 3.269, 24.79], [5.894, 0.119, 17.23], [5.436, 5.013, 23.026], [9.348, 6.888, 20.633], [9.294, 8.938, 18.748], [5.435, 8.514, 23.023], [10.362, 10.27, 24.838], [5.472, 10.171, 19.458], [7.92, 10.268, 24.789], [7.962, 8.518, 22.832], [5.437, 1.516, 23.021], [0.262, 7.113, 17.316], [2.671, 10.266, 24.786], [4.08, 10.233, 20.965], [1.576, 3.269, 21.211], [2.715, 1.521, 22.831], [1.36, 8.491, 19.409], [2.713, 8.52, 22.826], [6.8, 10.3, 21.131], [5.113, 10.265, 24.836], [5.11, 6.763, 24.838], [4.099, 3.279, 20.996], [5.518, 6.768, 19.351], [1.301, 10.271, 23.313], [3.022, 1.515, 20.73], [7.964, 5.017, 22.834], [10.362, 6.767, 24.84], [4.444, 1.524, 19.212], [7.919, 6.771, 24.789], [1.569, 6.657, 21.147], [6.554, 3.265, 23.314], [8.294, 1.51, 20.77], [1.304, 3.271, 23.315], [4.087, 6.779, 20.862], [6.844, 5.052, 19.225], [7.966, 1.52, 22.833], [6.746, 8.5, 19.249], [7.923, 3.268, 24.79], [2.996, 5.018, 20.707], [3.963, 8.514, 24.412], [9.214, 8.518, 24.417], [8.202, 5.059, 20.675], [6.55, 6.764, 23.314], [9.217, 5.017, 24.418], [2.669, 6.77, 24.782], [3.969, 1.514, 24.414], [8.171, 2.12, 14.946], [0.299, 3.267, 19.656], [6.552, 10.266, 23.314], [0.185, 8.52, 23.027], [10.333, 0.326, 14.457], [5.938, 2.996, 17.315], [1.622, 4.921, 19.178], [6.826, 3.246, 21.118], [9.217, 1.52, 24.418], [2.916, 8.504, 20.694], [0.187, 1.523, 23.027], [2.714, 5.015, 22.829], [1.299, 6.769, 23.31], [6.839, 6.771, 21.154], [5.5, 6.75, 17.267], [0.185, 5.019, 23.025], [6.977, 1.486, 19.201], [9.999, 1.956, 15.206], [4.238, 8.572, 19.083], [7.12, 1.547, 17.24], [9.63, 4.884, 19.145], [1.654, 1.602, 19.193], [1.943, 6.005, 14.298], [0.597, 10.109, 17.335], [7.945, 7.398, 15.977], [7.357, 9.443, 13.868], [3.132, 1.433, 16.629], [0.334, 3.148, 13.826], [9.842, 8.71, 16.916], [1.041, 7.762, 12.337], [9.367, 10.232, 20.885], [6.599, 6.126, 15.898], [9.641, 1.617, 19.15], [2.337, 10.082, 13.076]]}, "structure_after_r2SCAN": {"cell_angstrom": [10.5, 10.5, 30.0], "elements": "O O O O O Si Si Si Si O Si Si O O O O O O O O Si Si O O Si Si O O O O Si O O Si Si O O Si O O Si Si Si Si O Si O O O O O O Si Si O O O Si O O O O O Si O O O O O Si O O Hf O Hf Hf Hf Hf O O O O O O O O O O O Hf O O O O O O O O O O O O O O Hf Hf Hf O O O O O Hf Hf Hf O O O O O Hf Hf Hf Hf Hf Hf O Hf O Hf Hf O O O O O Hf Hf O O Hf O O O O Te O Te O O Cs O O Cs Cs O Te O O Te O Cs", "tags": "011010011110010011100101011000111100001111111011100001110000000000111001221111211121211221222121121212211212212121211212122122221122111121222112111111111111111111", "positions_angstrom": [[1.5, 6.109, 8.491], [10.451, 1.71, 11.659], [9.666, 9.53, 11.694], [9.453, 1.032, 5.164], [8.968, 6.994, 12.12], [4.208, 8.184, 6.17], [9.647, 2.476, 5.959], [8.188, 5.596, 11.91], [10.187, 7.929, 11.536], [4.175, 9.38, 10.748], [8.222, 4.405, 9.302], [3.072, 6.487, 8.358], [7.533, 4.379, 7.861], [9.256, 4.301, 12.034], [8.498, 3.562, 5.546], [2.8, 2.696, 7.484], [2.316, 1.692, 9.821], [1.28, 3.782, 11.259], [5.85, 7.226, 11.415], [9.347, 2.106, 7.522], [7.524, 4.675, 6.274], [10.506, 3.276, 12.16], [7.769, 8.031, 7.603], [3.867, 3.879, 10.385], [6.704, 9.218, 7.633], [10.469, 6.478, 8.757], [6.977, 5.601, 12.962], [3.265, 4.152, 5.399], [8.193, 6.123, 5.89], [9.105, 8.671, 5.363], [2.598, 2.931, 10.845], [6.09, 3.045, 11.838], [9.264, 0.5, 9.639], [7.011, 2.039, 10.981], [9.963, 10.041, 5.676], [0.976, 9.902, 5.156], [5.645, 8.907, 6.448], [2.952, 1.328, 8.348], [6.015, 0.857, 10.521], [3.423, 2.512, 12.252], [5.422, 6.401, 12.856], [4.315, 7.726, 11.05], [9.4, 0.543, 11.24], [4.602, 3.652, 11.867], [7.598, 5.407, 10.396], [2.338, 2.895, 5.927], [8.036, 1.165, 11.886], [3.643, 6.873, 9.845], [4.562, 4.943, 12.799], [3.351, 7.867, 7.523], [0.69, 3.065, 5.795], [9.98, 10.101, 7.298], [4.397, 5.188, 6.038], [5.104, 10.292, 9.752], [5.954, 9.13, 9.047], [5.502, 6.968, 14.432], [5.934, 4.643, 5.834], [2.359, 10.478, 5.772], [3.961, 5.355, 7.606], [3.424, 9.337, 5.35], [2.252, 0.192, 7.404], [2.692, 1.472, 5.177], [4.458, 0.77, 8.612], [8.807, 7.499, 6.496], [10.143, 7.243, 7.36], [4.354, 6.725, 5.423], [10.238, 7.538, 9.941], [9.716, 5.032, 9.01], [7.882, 2.889, 9.892], [9.003, 0.622, 8.08], [7.481, 0.161, 7.65], [3.858, 7.353, 12.566], [4.066, 5.194, 24.295], [5.216, 3.443, 24.72], [8.219, 8.734, 20.561], [5.608, 3.54, 19.376], [0.504, 6.767, 19.244], [0.463, 10.566, 19.328], [10.466, 3.453, 24.724], [1.672, 10.537, 21.024], [4.43, 5.141, 19.013], [9.459, 3.453, 20.959], [2.774, 3.451, 24.67], [5.972, 0.273, 17.116], [5.536, 5.194, 22.906], [9.432, 7.082, 20.492], [9.351, 9.148, 18.615], [5.535, 8.696, 22.903], [10.462, 10.452, 24.718], [5.546, 10.342, 19.367], [8.02, 10.45, 24.669], [8.062, 8.7, 22.712], [5.537, 1.698, 22.901], [0.317, 7.306, 17.2], [2.771, 10.448, 24.666], [4.17, 10.413, 20.864], [1.673, 3.45, 21.078], [2.815, 1.703, 22.711], [1.436, 8.677, 19.286], [2.813, 8.702, 22.706], [6.896, 10.486, 21.013], [5.213, 10.446, 24.716], [5.21, 6.944, 24.718], [4.196, 3.461, 20.876], [5.601, 6.951, 19.25], [1.401, 10.453, 23.193], [3.106, 1.698, 20.612], [8.064, 5.199, 22.714], [10.462, 6.949, 24.72], [4.522, 1.696, 19.099], [8.019, 6.953, 24.669], [1.655, 6.837, 21.016], [6.654, 3.447, 23.194], [8.39, 1.696, 20.656], [1.404, 3.453, 23.195], [4.173, 6.961, 20.751], [6.934, 5.229, 19.095], [8.066, 1.702, 22.713], [6.825, 8.683, 19.144], [8.023, 3.45, 24.67], [3.082, 5.198, 20.585], [4.064, 8.696, 24.292], [9.314, 8.699, 24.297], [8.29, 5.242, 20.549], [6.65, 6.946, 23.194], [9.317, 5.199, 24.298], [2.77, 6.951, 24.662], [4.069, 1.696, 24.294], [8.254, 2.426, 14.848], [0.382, 3.449, 19.532], [6.652, 10.448, 23.194], [0.285, 8.702, 22.907], [10.224, 0.453, 14.401], [6.033, 3.147, 17.207], [1.708, 5.109, 19.045], [6.926, 3.424, 20.985], [9.318, 1.702, 24.298], [2.997, 8.684, 20.574], [0.287, 1.705, 22.907], [2.815, 5.196, 22.709], [1.399, 6.95, 23.19], [6.934, 6.944, 21.03], [5.596, 6.945, 17.17], [0.285, 5.2, 22.905], [7.059, 1.646, 19.083], [10.04, 2.11, 15.14], [4.312, 8.757, 18.972], [7.19, 1.691, 17.148], [9.713, 5.067, 19.025], [1.735, 1.772, 19.068], [1.921, 6.088, 14.384], [0.669, 10.277, 17.195], [8.015, 7.421, 15.797], [7.275, 9.537, 13.891], [3.232, 1.501, 16.518], [0.413, 3.232, 13.743], [9.91, 8.9, 16.81], [1.015, 7.768, 12.326], [9.464, 10.419, 20.769], [6.648, 6.197, 15.84], [9.714, 1.802, 19.02], [2.264, 10.089, 13.092]]}, "run_times": ["melt and quench of 2 cells with the learned potential PET-MAD, 64 runs (162 atoms): 2,031 to 5,428 s each on 4 vCPUs (AMD EPYC, Intel Xeon).", "r²SCAN relaxation, 127 runs (162 atoms): 138 to 1,164 s each on 16 vCPUs (AMD EPYC, Intel Xeon).", "HSE06 single point, 4 runs (162 atoms): 661 to 1,314 s each on 16 vCPUs (AMD EPYC, Intel Xeon)."]}